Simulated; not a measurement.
{"formula": "Zr2Ti", "space_group": "P-62m", "property": "vacancy", "of": {"defect": "Ti vacancy", "charge": 0}, "method": {"name": "r²SCAN supercell, relaxed in a fixed cell", "program": "dft", "known_error": "In 25 pure metals the vacancy's energy was 0.3 eV from the measured one on average and up to 1.1 eV off; no alloy or metallic compound was checked, and of magnetic compounds only two oxides, whose O vacancies were 0.3 and 0.9 eV too high."}, "caution": "The crystal's structure or ground state is in some doubt; see the notes after the results.", "values": {"formation_energy_with_its_atom_put_in_its_element_eV": null, "element_as": null, "change_of_net_moment_muB": null}, "structure": {"cell": {"a": 5.475, "c": 4.981}, "sites": [["Zr", "1a", 0, 0, 0], ["Zr", "3g", 0.347, 0, 0.5], ["Ti", "2c", "1/3", "2/3", 0]], "relaxed_in": "r²SCAN", "starting_structure": "a calculated one from the Open Quantum Materials Database"}, "ground_state": {"method": "r²SCAN", "program": "dft", "energy_above_hull_meV_per_atom": 64, "magnetic_order": "antiferromagnetic"}, "notes_on_the_results": {"notes": ["Its energy isn't settled. The crystal itself has a lower form, into which the defect lets it relax. With the atom put back, the supercell of 48 atoms relaxes to 6 meV per atom under the crystal, or 0.30 eV in all. There Ti has moved furthest, by 0.30 Å, and to within 0.1 Å the space group is Ama2. In a metal, so small a gain may come from the sampling of k-points. It changes the moments of atoms over 5.4 Å away by up to 0.8 μB, so the supercell has left the crystal's magnetic state. In a supercell of 48 atoms that repeats every 10.0 Å, the calculation gave 2.16 eV for the vacancy, against ω-Ti (space group P6/mmm, lower in r²SCAN than its usual form). The vacancy is set against the supercell relaxed without it, which lies 0.30 eV under the undistorted crystal. The cell's net moment changed by 0.74 μB. A lone vacancy's energy in this crystal may be very different, so nothing here counts as a value. A learned potential (PET-OMat) gave DFT its first guess.", "The remaining notes are on the crystal's structure and ground state.", "Another structure of this formula, one from OQMD in space group Cmcm, lies 21 meV per atom below the crystal.", "Only some starts reach its moments, and DFT often gives such a metal moments that the real one lacks, so this one's may not be real."]}, "run_times": {"this_property": ["The learned potential PET-OMat, relaxations of a supercell with a vacancy (47 atoms, 1 defect position): 59 s on 16 vCPUs (AMD EPYC).", "r²SCAN relaxation in a fixed cell, 5 runs (3×3×3 k-mesh, spin-polarised): from 5.3 min (47 atoms, 5 steps) to 21 min (47 atoms, 19 steps) on 16 vCPUs (Intel Xeon), summing to 67 min.", "r²SCAN single point, 4 runs: from 38 s (6 atoms, 1,296 k-points, spin-polarised) to 10 min (47 atoms, 162 k-points, spin-polarised) on 16 vCPUs, summing to 23 min.", "r²SCAN single point (6 atoms, 6×6×6 k-mesh, spin-polarised): 28 s on 4 vCPUs (Intel Xeon).", "Together these used 24 vCPU-hours.", "Its runs, timed or not, include those on the perfect crystal, but not any shared ones behind its element's energy."]}}